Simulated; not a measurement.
{"formula": "K4Pu3TiSe8", "space_group": "R-3m", "property": "Bader charges", "method": {"name": "r²SCAN+rVV10, with Bader's analysis of the density", "program": "our DFT code", "known_error": "In our tests on over 100 crystals, our DFT code's and VASP's mean charges of an element differed by 0.01 e in the median, and by about 0.3 e at most, in perchlorates, where our DFT code's match a calculation with all the electrons."}, "notes": ["A Bader charge is not an oxidation state: in a salt it's usually smaller, and in an alloy it also counts how the atoms share the space.", "Our own script averages the atoms' charges, and gives any maximum of the density on a bond between two like atoms of a non-metal or metalloid to those atoms.", "The values leave out spin–orbit coupling.", "The remaining notes are on the crystal's structure and ground state.", "A partly filled 5f shell has several states in r²SCAN, and a calculation can end in one that is up to 0.1 eV per atom above the lowest, with another gap and another ranking of the magnetic orders.", "r²SCAN puts the filled 5f levels of plutonium too high and the empty ones too low, so the real gap may be much wider than r²SCAN's.", "With spin–orbit coupling a gap in r²SCAN+rVV10 is usually too narrow, so it needn't be nearer the real one than the gap without.", "r²SCAN+rVV10 can choose the wrong magnetic order, or give one to a crystal that really has none."], "caution": "The crystal's structure or ground state is in some doubt; see the notes after the results.", "values": {"mean_charges_e": {"K": 0.79, "Pu": 1.72, "Ti": 1.65, "Se": -1.25}, "mean_basin_volumes_Å3": {"K": 21.4, "Pu": 21.6, "Ti": 11.8, "Se": 36.9}}, "structure": {"cell": {"a": 8.379, "c": 22.554}, "sites": [["K", "3a", 0, 0, 0], ["K", "9e", 0.5, 0, 0], ["Pu", "9d", 0.5, 0, 0.5], ["Ti", "3b", 0, 0, 0.5], ["Se", "6c", 0, 0, 0.2384], ["Se", "18h", 0.1562, 0.8438, 0.5671]], "relaxed_in": "r²SCAN+rVV10", "starting_structure": "a calculated one from the Alexandria database"}, "ground_state": {"method": "r²SCAN+rVV10", "program": "our DFT code", "energy_above_hull_meV_per_atom": 26, "magnetic_order": "ferromagnetic", "kind_of_order_is_decided_in_this_method": false}, "notes_on_the_results": {"notes": ["The remaining notes are on the crystal's structure and ground state.", "The ground state's moments on plutonium are the spins alone, without the orbital moments that spin–orbit coupling brings. The real moments on plutonium, and their order, may be quite different, or they may vanish.", "The magnetic order is undecided, since the runs disagree on how the lowest states rank.", "The magnetic order is in doubt, since the runs that ranked the orders may have filled the orbitals differently."]}, "run_times": {"this_property": ["Our DFT code, r²SCAN+rVV10 single point with Bader charges (16 atoms, 8×8×8 k-mesh, spin-polarised): 5.2 min on 16 vCPUs (Intel Xeon)."]}}